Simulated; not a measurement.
{"formula": "PbTe2", "space_group": "Pnnm", "property": "electronic permittivity and Born charges", "method": {"name": "HSE06 perturbation theory, with the ions held, on the structure from r²SCAN+rVV10", "program": "dft", "known_error": "In our tests of HSE06 on 19 crystals without moments, the electronic permittivity was typically 2% from the measured one, and at worst 35% too low."}, "notes": ["The structure's stability wasn't tested in HSE06.", "The remaining notes are on the crystal's structure and ground state.", "Without spin–orbit coupling, the gap in r²SCAN+rVV10 of a compound of Pb, Bi or Po can be far wider than the real one, as it is in PbTe and Bi₂Te₃.", "With spin–orbit coupling a gap in r²SCAN+rVV10 is usually too narrow, so it needn't be nearer the real one than the gap without."], "caution": "Some of these results are doubtful; see the notes after them.", "structure": {"cell": {"a": 6.124, "b": 7.969, "c": 4.711}, "sites": [["Pb", "2a", 0, 0, 0], ["Te", "4g", 0.1666, 0.3838, 0]], "relaxed_in": "r²SCAN+rVV10", "starting_structure": "a calculated one from the Alexandria database"}, "values": {"electronic_permittivity": null, "refractive_index": null, "principal_refractive_indices": null, "birefringence": null, "reflectance_below_the_gap": null, "electronic_polarisability_Å3_per_formula_unit": null, "electronic_permittivity_tensor": null, "born_charges_e": null}, "ground_state": {"method": "r²SCAN+rVV10", "program": "dft", "energy_above_hull_meV_per_atom": 108, "magnetic_order": "none"}, "notes_on_the_results": {"notes": ["Those differ slightly, which adds to the error of any difference between the runs, and can by itself fail a check.", "The numbers that follow are only as calculated, and are too unsure to count as results. The response to a field didn't converge with the k-points of our usual mesh, and no finer one was run.", "Electronic permittivity ε∞, with the ions held: 11.25 along a, 14.03 along b and 9.48 along c, with a mean of 11.59. Well below the gap and above the vibrations, the mean gives a refractive index of 3.404, and the birefringence is 0.666.", "Born charges in e, as means over directions: Pb +4.16 (principal values +3.55, +4.12 and +4.80), Te −2.08 (principal values −3.67, −2.06 and −0.51).", "Where the gap without exact exchange is narrow or closed, as it is here, HSE06's electronic permittivity can be far off.", "Spin–orbit coupling closes the gap in r²SCAN+rVV10, so these values, which leave it out, may be far off.", "The remaining notes are on the crystal's structure and ground state.", "Another structure of this formula, one built by analogy with a form of PbSe₂, in space group I4/mcm, lies 58 meV per atom below the crystal."]}, "run_times": {"this_property": ["HSE06 single point (6 atoms, 36 k-points): 21 s on 16 vCPUs (Intel Xeon).", "HSE06 DFPT permittivity and Born charges with their ground state (6 atoms, 36 k-points): 23 min on 16 vCPUs (Intel Xeon).", "r²SCAN DFPT permittivity and Born charges with their ground state (6 atoms, 36 k-points): 3.0 min on 4 vCPUs (Intel Xeon).", "r²SCAN DFPT permittivity and Born charges with their ground state (6 atoms, 168 k-points, further k-points of its own for the field's response): 30 s on 16 vCPUs (AMD EPYC).", "Together these used 6.6 vCPU-hours."]}}